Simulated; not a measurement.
{"series": "dissociative adsorption, as the reaction changes (crystal: 4H-SiC; face: (11-20); cover of the other sites: H; at two bonded surface atoms (bare Si and bare C))", "what_changes": "the reaction", "about": "These values are gathered from the members' own records, and the series may have further members that aren't given here. A pair of members is compared in the methods that have both. The methods disagree on it if two put it in opposite orders, each by more than any stated margin, and it's otherwise too close to tell if one is within that margin. Signs are counted likewise. A percentage is null where the mean size is within the margin. Agreement between methods doesn't show that they're right.", "quantities": [{"quantity": "the barrier from the lowest earlier minimum on the surface to the saddle, in eV", "methods_and_checks": ["Plane-wave PAW DFT on slabs in the DFT code, with no zero-point terms. A learned potential proposed the structures, r²SCAN+rVV10 converged them, and any other method is a single point on those. This sort of step missed our check against measurements. Against 3 measured activation energies of hydrides' and HCl's sticking on Si(001) and Ge(001), with zero-point terms added and the lowest of our mechanisms for each, r²SCAN+rVV10 was off by 0.33 eV on average (98% of their mean size), and too low in each. On the same structures the error was 0.26 eV (77%) in HSE06-D3(BJ), 0.21 eV (62%) in rev-vdW-DF2, 0.19 eV (57%) in RPBE. An apparent activation energy of sticking is only a rough measure of the saddle's energy from the gas. RPBE has no dispersion term, so can put a state that dispersion binds, as it does a large adsorbed molecule, far too high. The methods' agreement is therefore also counted without it."], "members": [{"member": "Al(CH₃)₃(g) → Al(CH₃)₂* + CH₃*", "note": "A path with no barrier was found."}, {"member": "B(CH₃)₃(g) → B(CH₃)₂* + CH₃*", "r²SCAN+rVV10": 0.3, "HSE06-D3(BJ)": 0.22, "rev-vdW-DF2": 0.3, "RPBE": 0.7, "ωB97M-V": 0.27}, {"member": "BH₃(g) → BH₂* + H*", "note": "A path with no barrier was found."}, {"member": "C₃H₈(g) → CH(CH₃)₂* + H*", "note": "Its own record lists a doubt.", "r²SCAN+rVV10": 1.35, "HSE06-D3(BJ)": 1.32, "rev-vdW-DF2": 1.36, "RPBE": 1.56, "ωB97M-V": 1.51}, {"member": "H₂O(g) → OH* + H*", "r²SCAN+rVV10": 0.14, "HSE06-D3(BJ)": 0.14, "rev-vdW-DF2": 0.09, "RPBE": 0.06, "ωB97M-V": 0.19}, {"member": "NH₃(g) → NH₂* + H*", "r²SCAN+rVV10": 0.53, "HSE06-D3(BJ)": 0.54, "rev-vdW-DF2": 0.49, "RPBE": 0.48, "ωB97M-V": 0.64}, {"member": "PH₃(g) → PH₂* + H*", "r²SCAN+rVV10": 0.59, "HSE06-D3(BJ)": 0.6, "rev-vdW-DF2": 0.54, "RPBE": 0.55, "ωB97M-V": 0.73}, {"member": "SiCl₄(g) → SiCl₃* + Cl*", "r²SCAN+rVV10": 0.47, "HSE06-D3(BJ)": 0.38, "rev-vdW-DF2": 0.42, "RPBE": 0.83, "ωB97M-V": 0.5}, {"member": "SiF₄(g) → SiF₃* + F*", "r²SCAN+rVV10": 0.15, "HSE06-D3(BJ)": 0.14, "rev-vdW-DF2": 0.19, "RPBE": 0.42, "ωB97M-V": 0.1}, {"member": "SiHCl₃(g) → SiCl₃* + H*", "note": "No path was found."}, {"member": "SiHCl₃(g) → SiHCl₂* + Cl*", "r²SCAN+rVV10": 0.09, "HSE06-D3(BJ)": 0.0, "rev-vdW-DF2": 0.08, "RPBE": 0.32, "ωB97M-V": 0.1}, {"member": "SiH₂Cl₂(g) → SiHCl₂* + H*", "note": "Its reaction energy is for the product in which SiHCl₂ goes to the Si atom and H to the C atom, and its other values are for a path on which SiHCl₂ goes to the C atom and H to the Si atom.", "r²SCAN+rVV10": 0.12, "HSE06-D3(BJ)": 0.07, "rev-vdW-DF2": 0.14, "RPBE": 0.23, "ωB97M-V": 0.13}, {"member": "SiH₂Cl₂(g) → SiH₂Cl* + Cl*", "note": "A path with no barrier was found."}, {"member": "SiH₃Cl(g) → SiH₃* + Cl*", "note": "A path with no barrier was found."}, {"member": "SiH₄(g) → SiH₃* + H*", "note": "Its reaction energy is for the product in which SiH₃ goes to the Si atom and H to the C atom, and its other values are for a path on which SiH₃ goes to the C atom and H to the Si atom.", "r²SCAN+rVV10": 0.15, "HSE06-D3(BJ)": 0.09, "rev-vdW-DF2": 0.18, "RPBE": 0.21, "ωB97M-V": 0.17}], "agreement": {"margin": 0.03, "all methods but RPBE": {"on_each_member's_sign": {"agree": 9, "disagree": 0, "too_close_to_tell": 1}, "on_each_pair's_order": {"agree": 36, "disagree": 4, "too_close_to_tell": 5}}, "all methods": {"on_each_member's_sign": {"agree": 9, "disagree": 0, "too_close_to_tell": 1}, "on_each_pair's_order": {"agree": 31, "disagree": 11, "too_close_to_tell": 3}}, "HSE06-D3(BJ) against r²SCAN+rVV10": {"on_each_member's_sign": {"agree": 9, "disagree": 0, "too_close_to_tell": 1}, "on_each_pair's_order": {"agree": 38, "disagree": 0, "too_close_to_tell": 7}, "mean_difference": -0.039, "mean_absolute_difference_as_percent_of_the_mean_size": 11.1, "mean_absolute_difference_in_changes_between_members_as_percent_of_their_mean_size": 12.3}, "rev-vdW-DF2 against r²SCAN+rVV10": {"on_each_member's_sign": {"agree": 10, "disagree": 0}, "on_each_pair's_order": {"agree": 37, "disagree": 0, "too_close_to_tell": 8}, "mean_difference": -0.01, "mean_absolute_difference_as_percent_of_the_mean_size": 7.7, "mean_absolute_difference_in_changes_between_members_as_percent_of_their_mean_size": 10.6}, "ωB97M-V against r²SCAN+rVV10": {"on_each_member's_sign": {"agree": 10, "disagree": 0}, "on_each_pair's_order": {"agree": 37, "disagree": 0, "too_close_to_tell": 8}, "mean_difference": 0.045, "mean_absolute_difference_as_percent_of_the_mean_size": 15.7, "mean_absolute_difference_in_changes_between_members_as_percent_of_their_mean_size": 21.0}, "RPBE against r²SCAN+rVV10": {"on_each_member's_sign": {"agree": 10, "disagree": 0}, "on_each_pair's_order": {"agree": 32, "disagree": 6, "too_close_to_tell": 7}, "mean_difference": 0.147, "mean_absolute_difference_as_percent_of_the_mean_size": 46.5, "mean_absolute_difference_in_changes_between_members_as_percent_of_their_mean_size": 52.9}}}, {"quantity": "the largest rise on the whole way from the reactants to the products, any desorption included, in eV", "methods_and_checks": ["Plane-wave PAW DFT on slabs in the DFT code, with no zero-point terms. A learned potential proposed the structures, r²SCAN+rVV10 converged them, and any other method is a single point on those. This sort of step missed our check against measurements. Against 3 measured activation energies of hydrides' and HCl's sticking on Si(001) and Ge(001), with zero-point terms added and the lowest of our mechanisms for each, r²SCAN+rVV10 was off by 0.33 eV on average (98% of their mean size), and too low in each. On the same structures the error was 0.26 eV (77%) in HSE06-D3(BJ), 0.21 eV (62%) in rev-vdW-DF2, 0.19 eV (57%) in RPBE. An apparent activation energy of sticking is only a rough measure of the saddle's energy from the gas. RPBE has no dispersion term, so can put a state that dispersion binds, as it does a large adsorbed molecule, far too high. The methods' agreement is therefore also counted without it."], "members": [{"member": "Al(CH₃)₃(g) → Al(CH₃)₂* + CH₃*", "note": "A path with no barrier was found. The rise from the adsorbed complex is unknown."}, {"member": "B(CH₃)₃(g) → B(CH₃)₂* + CH₃*", "r²SCAN+rVV10": 0.3, "HSE06-D3(BJ)": 0.22, "rev-vdW-DF2": 0.3, "RPBE": 0.94, "ωB97M-V": 0.27}, {"member": "BH₃(g) → BH₂* + H*", "note": "A path with no barrier was found. The rise from the adsorbed complex is unknown."}, {"member": "C₃H₈(g) → CH(CH₃)₂* + H*", "note": "Its own record lists a doubt.", "r²SCAN+rVV10": 1.35, "HSE06-D3(BJ)": 1.32, "rev-vdW-DF2": 1.36, "RPBE": 1.81, "ωB97M-V": 1.51}, {"member": "H₂O(g) → OH* + H*", "r²SCAN+rVV10": 0.14, "HSE06-D3(BJ)": 0.14, "rev-vdW-DF2": 0.09, "RPBE": 0.06, "ωB97M-V": 0.19}, {"member": "NH₃(g) → NH₂* + H*", "r²SCAN+rVV10": 0.53, "HSE06-D3(BJ)": 0.54, "rev-vdW-DF2": 0.49, "RPBE": 0.48, "ωB97M-V": 0.64}, {"member": "PH₃(g) → PH₂* + H*", "r²SCAN+rVV10": 0.59, "HSE06-D3(BJ)": 0.6, "rev-vdW-DF2": 0.54, "RPBE": 0.55, "ωB97M-V": 0.73}, {"member": "SiCl₄(g) → SiCl₃* + Cl*", "r²SCAN+rVV10": 0.47, "HSE06-D3(BJ)": 0.38, "rev-vdW-DF2": 0.42, "RPBE": 1.1, "ωB97M-V": 0.5}, {"member": "SiF₄(g) → SiF₃* + F*", "r²SCAN+rVV10": 0.15, "HSE06-D3(BJ)": 0.14, "rev-vdW-DF2": 0.19, "RPBE": 0.57, "ωB97M-V": 0.1}, {"member": "SiHCl₃(g) → SiCl₃* + H*", "note": "No path was found."}, {"member": "SiHCl₃(g) → SiHCl₂* + Cl*", "r²SCAN+rVV10": 0.09, "HSE06-D3(BJ)": 0.0, "rev-vdW-DF2": 0.08, "RPBE": 0.6, "ωB97M-V": 0.1}, {"member": "SiH₂Cl₂(g) → SiHCl₂* + H*", "note": "Its reaction energy is for the product in which SiHCl₂ goes to the Si atom and H to the C atom, and its other values are for a path on which SiHCl₂ goes to the C atom and H to the Si atom.", "r²SCAN+rVV10": 0.12, "HSE06-D3(BJ)": 0.07, "rev-vdW-DF2": 0.14, "RPBE": 0.44, "ωB97M-V": 0.13}, {"member": "SiH₂Cl₂(g) → SiH₂Cl* + Cl*", "note": "A path with no barrier was found. The rise from the adsorbed complex is unknown."}, {"member": "SiH₃Cl(g) → SiH₃* + Cl*", "note": "A path with no barrier was found. The rise from the adsorbed complex is unknown."}, {"member": "SiH₄(g) → SiH₃* + H*", "note": "Its reaction energy is for the product in which SiH₃ goes to the Si atom and H to the C atom, and its other values are for a path on which SiH₃ goes to the C atom and H to the Si atom.", "r²SCAN+rVV10": 0.15, "HSE06-D3(BJ)": 0.09, "rev-vdW-DF2": 0.18, "RPBE": 0.38, "ωB97M-V": 0.17}], "agreement": {"margin": 0.03, "all methods but RPBE": {"on_each_member's_sign": {"agree": 9, "disagree": 0, "too_close_to_tell": 1}, "on_each_pair's_order": {"agree": 36, "disagree": 4, "too_close_to_tell": 5}}, "all methods": {"on_each_member's_sign": {"agree": 9, "disagree": 0, "too_close_to_tell": 1}, "on_each_pair's_order": {"agree": 27, "disagree": 15, "too_close_to_tell": 3}}, "HSE06-D3(BJ) against r²SCAN+rVV10": {"on_each_member's_sign": {"agree": 9, "disagree": 0, "too_close_to_tell": 1}, "on_each_pair's_order": {"agree": 38, "disagree": 0, "too_close_to_tell": 7}, "mean_difference": -0.039, "mean_absolute_difference_as_percent_of_the_mean_size": 11.1, "mean_absolute_difference_in_changes_between_members_as_percent_of_their_mean_size": 12.3}, "rev-vdW-DF2 against r²SCAN+rVV10": {"on_each_member's_sign": {"agree": 10, "disagree": 0}, "on_each_pair's_order": {"agree": 37, "disagree": 0, "too_close_to_tell": 8}, "mean_difference": -0.01, "mean_absolute_difference_as_percent_of_the_mean_size": 7.7, "mean_absolute_difference_in_changes_between_members_as_percent_of_their_mean_size": 10.6}, "ωB97M-V against r²SCAN+rVV10": {"on_each_member's_sign": {"agree": 10, "disagree": 0}, "on_each_pair's_order": {"agree": 37, "disagree": 0, "too_close_to_tell": 8}, "mean_difference": 0.045, "mean_absolute_difference_as_percent_of_the_mean_size": 15.7, "mean_absolute_difference_in_changes_between_members_as_percent_of_their_mean_size": 21.0}, "RPBE against r²SCAN+rVV10": {"on_each_member's_sign": {"agree": 10, "disagree": 0}, "on_each_pair's_order": {"agree": 27, "disagree": 9, "too_close_to_tell": 9}, "mean_difference": 0.304, "mean_absolute_difference_as_percent_of_the_mean_size": 86.9, "mean_absolute_difference_in_changes_between_members_as_percent_of_their_mean_size": 83.6}}}, {"quantity": "the saddle's energy from the gas, in eV", "methods_and_checks": ["Plane-wave PAW DFT on slabs in the DFT code, with no zero-point terms. A learned potential proposed the structures, r²SCAN+rVV10 converged them, and any other method is a single point on those. This sort of step missed our check against measurements. Against 3 measured activation energies of hydrides' and HCl's sticking on Si(001) and Ge(001), with zero-point terms added and the lowest of our mechanisms for each, r²SCAN+rVV10 was off by 0.33 eV on average (98% of their mean size), and too low in each. On the same structures the error was 0.26 eV (77%) in HSE06-D3(BJ), 0.21 eV (62%) in rev-vdW-DF2, 0.19 eV (57%) in RPBE. An apparent activation energy of sticking is only a rough measure of the saddle's energy from the gas. RPBE has no dispersion term, so can put a state that dispersion binds, as it does a large adsorbed molecule, far too high. The methods' agreement is therefore also counted without it."], "members": [{"member": "Al(CH₃)₃(g) → Al(CH₃)₂* + CH₃*", "note": "A path with no barrier was found."}, {"member": "B(CH₃)₃(g) → B(CH₃)₂* + CH₃*", "r²SCAN+rVV10": -0.16, "HSE06-D3(BJ)": -0.34, "rev-vdW-DF2": -0.14, "RPBE": 0.94, "ωB97M-V": -0.3}, {"member": "BH₃(g) → BH₂* + H*", "note": "A path with no barrier was found."}, {"member": "C₃H₈(g) → CH(CH₃)₂* + H*", "note": "Its own record lists a doubt.", "r²SCAN+rVV10": 0.92, "HSE06-D3(BJ)": 0.83, "rev-vdW-DF2": 0.97, "RPBE": 1.81, "ωB97M-V": 1.01}, {"member": "H₂O(g) → OH* + H*", "r²SCAN+rVV10": -0.95, "HSE06-D3(BJ)": -0.93, "rev-vdW-DF2": -0.8, "RPBE": -0.33, "ωB97M-V": -0.92}, {"member": "NH₃(g) → NH₂* + H*", "r²SCAN+rVV10": -1.02, "HSE06-D3(BJ)": -1.05, "rev-vdW-DF2": -0.88, "RPBE": -0.33, "ωB97M-V": -0.95}, {"member": "PH₃(g) → PH₂* + H*", "r²SCAN+rVV10": -0.32, "HSE06-D3(BJ)": -0.48, "rev-vdW-DF2": -0.25, "RPBE": 0.32, "ωB97M-V": -0.13}, {"member": "SiCl₄(g) → SiCl₃* + Cl*", "r²SCAN+rVV10": 0.0, "HSE06-D3(BJ)": -0.26, "rev-vdW-DF2": -0.02, "RPBE": 1.1, "ωB97M-V": -0.09}, {"member": "SiF₄(g) → SiF₃* + F*", "r²SCAN+rVV10": -0.22, "HSE06-D3(BJ)": -0.25, "rev-vdW-DF2": -0.09, "RPBE": 0.57, "ωB97M-V": -0.31}, {"member": "SiHCl₃(g) → SiCl₃* + H*", "note": "No path was found."}, {"member": "SiHCl₃(g) → SiHCl₂* + Cl*", "r²SCAN+rVV10": -0.41, "HSE06-D3(BJ)": -0.7, "rev-vdW-DF2": -0.4, "RPBE": 0.6, "ωB97M-V": -0.54}, {"member": "SiH₂Cl₂(g) → SiHCl₂* + H*", "note": "Its reaction energy is for the product in which SiHCl₂ goes to the Si atom and H to the C atom, and its other values are for a path on which SiHCl₂ goes to the C atom and H to the Si atom.", "r²SCAN+rVV10": -0.38, "HSE06-D3(BJ)": -0.61, "rev-vdW-DF2": -0.32, "RPBE": 0.44, "ωB97M-V": -0.4}, {"member": "SiH₂Cl₂(g) → SiH₂Cl* + Cl*", "note": "A path with no barrier was found."}, {"member": "SiH₃Cl(g) → SiH₃* + Cl*", "note": "A path with no barrier was found."}, {"member": "SiH₄(g) → SiH₃* + H*", "note": "Its reaction energy is for the product in which SiH₃ goes to the Si atom and H to the C atom, and its other values are for a path on which SiH₃ goes to the C atom and H to the Si atom.", "r²SCAN+rVV10": -0.24, "HSE06-D3(BJ)": -0.44, "rev-vdW-DF2": -0.17, "RPBE": 0.38, "ωB97M-V": -0.27}], "agreement": {"margin": 0.03, "all methods but RPBE": {"on_each_member's_sign": {"agree": 9, "disagree": 0, "too_close_to_tell": 1}, "on_each_pair's_order": {"agree": 36, "disagree": 5, "too_close_to_tell": 4}}, "all methods": {"on_each_member's_sign": {"agree": 3, "disagree": 7}, "on_each_pair's_order": {"agree": 31, "disagree": 10, "too_close_to_tell": 4}}, "HSE06-D3(BJ) against r²SCAN+rVV10": {"on_each_member's_sign": {"agree": 9, "disagree": 0, "too_close_to_tell": 1}, "on_each_pair's_order": {"agree": 41, "disagree": 1, "too_close_to_tell": 3}, "mean_difference": -0.145, "mean_absolute_difference_as_percent_of_the_mean_size": 32.3, "mean_absolute_difference_in_changes_between_members_as_percent_of_their_mean_size": 22.2}, "rev-vdW-DF2 against r²SCAN+rVV10": {"on_each_member's_sign": {"agree": 9, "disagree": 0, "too_close_to_tell": 1}, "on_each_pair's_order": {"agree": 41, "disagree": 1, "too_close_to_tell": 3}, "mean_difference": 0.068, "mean_absolute_difference_as_percent_of_the_mean_size": 15.6, "mean_absolute_difference_in_changes_between_members_as_percent_of_their_mean_size": 11.8}, "ωB97M-V against r²SCAN+rVV10": {"on_each_member's_sign": {"agree": 9, "disagree": 0, "too_close_to_tell": 1}, "on_each_pair's_order": {"agree": 37, "disagree": 3, "too_close_to_tell": 5}, "mean_difference": -0.012, "mean_absolute_difference_as_percent_of_the_mean_size": 19.0, "mean_absolute_difference_in_changes_between_members_as_percent_of_their_mean_size": 21.9}, "RPBE against r²SCAN+rVV10": {"on_each_member's_sign": {"agree": 3, "disagree": 6, "too_close_to_tell": 1}, "on_each_pair's_order": {"agree": 37, "disagree": 4, "too_close_to_tell": 4}, "mean_difference": 0.828, "mean_absolute_difference_as_percent_of_the_mean_size": 179.2, "mean_absolute_difference_in_changes_between_members_as_percent_of_their_mean_size": 39.2}}}, {"quantity": "the adsorption energy, in eV", "methods_and_checks": ["Plane-wave PAW DFT on slabs in the DFT code, with no zero-point terms. A learned potential proposed the structures, r²SCAN+rVV10 converged them, and any other method is a single point on those. This sort of step missed our check against measurements. Against 3 measured activation energies of hydrides' and HCl's sticking on Si(001) and Ge(001), with zero-point terms added and the lowest of our mechanisms for each, r²SCAN+rVV10 was off by 0.33 eV on average (98% of their mean size), and too low in each. On the same structures the error was 0.26 eV (77%) in HSE06-D3(BJ), 0.21 eV (62%) in rev-vdW-DF2, 0.19 eV (57%) in RPBE. An apparent activation energy of sticking is only a rough measure of the saddle's energy from the gas. RPBE has no dispersion term, so can put a state that dispersion binds, as it does a large adsorbed molecule, far too high. The methods' agreement is therefore also counted without it."], "members": [{"member": "Al(CH₃)₃(g) → Al(CH₃)₂* + CH₃*", "r²SCAN+rVV10": -0.9, "HSE06-D3(BJ)": -1.08, "rev-vdW-DF2": -0.79, "RPBE": 0.15, "ωB97M-V": -0.96}, {"member": "B(CH₃)₃(g) → B(CH₃)₂* + CH₃*", "r²SCAN+rVV10": -0.46, "HSE06-D3(BJ)": -0.56, "rev-vdW-DF2": -0.44, "RPBE": 0.24, "ωB97M-V": -0.57}, {"member": "BH₃(g) → BH₂* + H*", "note": "Its own record lists a doubt.", "r²SCAN+rVV10": -0.96, "HSE06-D3(BJ)": -1.02, "rev-vdW-DF2": -0.9, "RPBE": -0.5, "ωB97M-V": -0.82}, {"member": "C₃H₈(g) → CH(CH₃)₂* + H*", "note": "Its own record lists a doubt.", "r²SCAN+rVV10": -0.42, "HSE06-D3(BJ)": -0.49, "rev-vdW-DF2": -0.4, "RPBE": 0.25, "ωB97M-V": -0.49}, {"member": "H₂O(g) → OH* + H*", "r²SCAN+rVV10": -1.09, "HSE06-D3(BJ)": -1.07, "rev-vdW-DF2": -0.89, "RPBE": -0.38, "ωB97M-V": -1.11}, {"member": "NH₃(g) → NH₂* + H*", "r²SCAN+rVV10": -1.55, "HSE06-D3(BJ)": -1.6, "rev-vdW-DF2": -1.37, "RPBE": -0.81, "ωB97M-V": -1.59}, {"member": "PH₃(g) → PH₂* + H*", "r²SCAN+rVV10": -0.92, "HSE06-D3(BJ)": -1.08, "rev-vdW-DF2": -0.8, "RPBE": -0.23, "ωB97M-V": -0.87}, {"member": "SiCl₄(g) → SiCl₃* + Cl*", "r²SCAN+rVV10": -0.47, "HSE06-D3(BJ)": -0.65, "rev-vdW-DF2": -0.44, "RPBE": 0.28, "ωB97M-V": -0.59}, {"member": "SiF₄(g) → SiF₃* + F*", "r²SCAN+rVV10": -0.36, "HSE06-D3(BJ)": -0.39, "rev-vdW-DF2": -0.28, "RPBE": 0.14, "ωB97M-V": -0.4}, {"member": "SiHCl₃(g) → SiCl₃* + H*", "r²SCAN+rVV10": -0.51, "HSE06-D3(BJ)": -0.7, "rev-vdW-DF2": -0.49, "RPBE": 0.24, "ωB97M-V": -0.64}, {"member": "SiHCl₃(g) → SiHCl₂* + Cl*", "r²SCAN+rVV10": -0.5, "HSE06-D3(BJ)": -0.71, "rev-vdW-DF2": -0.48, "RPBE": 0.28, "ωB97M-V": -0.64}, {"member": "SiH₂Cl₂(g) → SiHCl₂* + H*", "note": "Its reaction energy is for the product in which SiHCl₂ goes to the Si atom and H to the C atom, and its other values are for a path on which SiHCl₂ goes to the C atom and H to the Si atom.", "r²SCAN+rVV10": -0.5, "HSE06-D3(BJ)": -0.68, "rev-vdW-DF2": -0.46, "RPBE": 0.22, "ωB97M-V": -0.54}, {"member": "SiH₂Cl₂(g) → SiH₂Cl* + Cl*", "r²SCAN+rVV10": -0.5, "HSE06-D3(BJ)": -0.68, "rev-vdW-DF2": -0.46, "RPBE": 0.23, "ωB97M-V": -0.54}, {"member": "SiH₃Cl(g) → SiH₃* + Cl*", "r²SCAN+rVV10": -0.59, "HSE06-D3(BJ)": -0.79, "rev-vdW-DF2": -0.55, "RPBE": 0.21, "ωB97M-V": -0.72}, {"member": "SiH₄(g) → SiH₃* + H*", "note": "Its reaction energy is for the product in which SiH₃ goes to the Si atom and H to the C atom, and its other values are for a path on which SiH₃ goes to the C atom and H to the Si atom.", "r²SCAN+rVV10": -0.39, "HSE06-D3(BJ)": -0.53, "rev-vdW-DF2": -0.35, "RPBE": 0.16, "ωB97M-V": -0.44}], "agreement": {"margin": 0.03, "all methods but RPBE": {"on_each_member's_sign": {"agree": 15, "disagree": 0}, "on_each_pair's_order": {"agree": 84, "disagree": 3, "too_close_to_tell": 18}}, "all methods": {"on_each_member's_sign": {"agree": 4, "disagree": 11}, "on_each_pair's_order": {"agree": 56, "disagree": 26, "too_close_to_tell": 23}}, "HSE06-D3(BJ) against r²SCAN+rVV10": {"on_each_member's_sign": {"agree": 15, "disagree": 0}, "on_each_pair's_order": {"agree": 87, "disagree": 2, "too_close_to_tell": 16}, "mean_difference": -0.127, "mean_absolute_difference_as_percent_of_the_mean_size": 19.3, "mean_absolute_difference_in_changes_between_members_as_percent_of_their_mean_size": 23.4}, "rev-vdW-DF2 against r²SCAN+rVV10": {"on_each_member's_sign": {"agree": 15, "disagree": 0}, "on_each_pair's_order": {"agree": 89, "disagree": 0, "too_close_to_tell": 16}, "mean_difference": 0.068, "mean_absolute_difference_as_percent_of_the_mean_size": 10.1, "mean_absolute_difference_in_changes_between_members_as_percent_of_their_mean_size": 17.6}, "ωB97M-V against r²SCAN+rVV10": {"on_each_member's_sign": {"agree": 15, "disagree": 0}, "on_each_pair's_order": {"agree": 88, "disagree": 2, "too_close_to_tell": 15}, "mean_difference": -0.0533, "mean_absolute_difference_as_percent_of_the_mean_size": 11.7, "mean_absolute_difference_in_changes_between_members_as_percent_of_their_mean_size": 22.6}, "RPBE against r²SCAN+rVV10": {"on_each_member's_sign": {"agree": 4, "disagree": 11}, "on_each_pair's_order": {"agree": 60, "disagree": 17, "too_close_to_tell": 28}, "mean_difference": 0.707, "mean_absolute_difference_as_percent_of_the_mean_size": 104.7, "mean_absolute_difference_in_changes_between_members_as_percent_of_their_mean_size": 41.4}}}, {"quantity": "the reaction energy, in eV", "methods_and_checks": ["Plane-wave PAW DFT on slabs in the DFT code, with no zero-point terms. A learned potential proposed the structures, r²SCAN+rVV10 converged them, and any other method is a single point on those. This sort of step missed our check against measurements. Against 3 measured activation energies of hydrides' and HCl's sticking on Si(001) and Ge(001), with zero-point terms added and the lowest of our mechanisms for each, r²SCAN+rVV10 was off by 0.33 eV on average (98% of their mean size), and too low in each. On the same structures the error was 0.26 eV (77%) in HSE06-D3(BJ), 0.21 eV (62%) in rev-vdW-DF2, 0.19 eV (57%) in RPBE. An apparent activation energy of sticking is only a rough measure of the saddle's energy from the gas. RPBE has no dispersion term, so can put a state that dispersion binds, as it does a large adsorbed molecule, far too high. The methods' agreement is therefore also counted without it."], "members": [{"member": "Al(CH₃)₃(g) → Al(CH₃)₂* + CH₃*", "r²SCAN+rVV10": -3.3, "HSE06-D3(BJ)": -3.57, "rev-vdW-DF2": -3.07, "RPBE": -1.84, "ωB97M-V": -3.46}, {"member": "B(CH₃)₃(g) → B(CH₃)₂* + CH₃*", "r²SCAN+rVV10": -2.08, "HSE06-D3(BJ)": -2.26, "rev-vdW-DF2": -1.91, "RPBE": -0.59, "ωB97M-V": -2.31}, {"member": "BH₃(g) → BH₂* + H*", "note": "Its own record lists a doubt.", "r²SCAN+rVV10": -3.26, "HSE06-D3(BJ)": -3.4, "rev-vdW-DF2": -3.14, "RPBE": -2.58, "ωB97M-V": -3.23}, {"member": "C₃H₈(g) → CH(CH₃)₂* + H*", "note": "Its own record lists a doubt.", "r²SCAN+rVV10": -2.46, "HSE06-D3(BJ)": -2.59, "rev-vdW-DF2": -2.3, "RPBE": -1.31, "ωB97M-V": -2.64}, {"member": "H₂O(g) → OH* + H*", "r²SCAN+rVV10": -4.02, "HSE06-D3(BJ)": -3.96, "rev-vdW-DF2": -3.74, "RPBE": -3.21, "ωB97M-V": -4.08}, {"member": "NH₃(g) → NH₂* + H*", "r²SCAN+rVV10": -3.47, "HSE06-D3(BJ)": -3.49, "rev-vdW-DF2": -3.23, "RPBE": -2.65, "ωB97M-V": -3.57}, {"member": "PH₃(g) → PH₂* + H*", "r²SCAN+rVV10": -3.14, "HSE06-D3(BJ)": -3.36, "rev-vdW-DF2": -2.96, "RPBE": -2.34, "ωB97M-V": -3.22}, {"member": "SiCl₄(g) → SiCl₃* + Cl*", "r²SCAN+rVV10": -1.76, "HSE06-D3(BJ)": -2.19, "rev-vdW-DF2": -1.7, "RPBE": -0.18, "ωB97M-V": -2.05}, {"member": "SiF₄(g) → SiF₃* + F*", "r²SCAN+rVV10": -2.8, "HSE06-D3(BJ)": -2.86, "rev-vdW-DF2": -2.51, "RPBE": -1.57, "ωB97M-V": -2.92}, {"member": "SiHCl₃(g) → SiCl₃* + H*", "r²SCAN+rVV10": -2.94, "HSE06-D3(BJ)": -3.27, "rev-vdW-DF2": -2.84, "RPBE": -1.84, "ωB97M-V": -3.07}, {"member": "SiHCl₃(g) → SiHCl₂* + Cl*", "r²SCAN+rVV10": -2.41, "HSE06-D3(BJ)": -2.81, "rev-vdW-DF2": -2.26, "RPBE": -0.9, "ωB97M-V": -2.66}, {"member": "SiH₂Cl₂(g) → SiHCl₂* + H*", "note": "Its reaction energy is for the product in which SiHCl₂ goes to the Si atom and H to the C atom, and its other values are for a path on which SiHCl₂ goes to the C atom and H to the Si atom.", "r²SCAN+rVV10": -2.97, "HSE06-D3(BJ)": -3.28, "rev-vdW-DF2": -2.84, "RPBE": -1.98, "ωB97M-V": -3.07}, {"member": "SiH₂Cl₂(g) → SiH₂Cl* + Cl*", "r²SCAN+rVV10": -2.71, "HSE06-D3(BJ)": -3.08, "rev-vdW-DF2": -2.53, "RPBE": -1.34, "ωB97M-V": -2.93}, {"member": "SiH₃Cl(g) → SiH₃* + Cl*", "r²SCAN+rVV10": -2.66, "HSE06-D3(BJ)": -2.98, "rev-vdW-DF2": -2.48, "RPBE": -1.42, "ωB97M-V": -2.86}, {"member": "SiH₄(g) → SiH₃* + H*", "note": "Its reaction energy is for the product in which SiH₃ goes to the Si atom and H to the C atom, and its other values are for a path on which SiH₃ goes to the C atom and H to the Si atom.", "r²SCAN+rVV10": -2.88, "HSE06-D3(BJ)": -3.12, "rev-vdW-DF2": -2.73, "RPBE": -2.14, "ωB97M-V": -2.94}], "agreement": {"margin": 0.03, "all methods but RPBE": {"on_each_member's_sign": {"agree": 15, "disagree": 0}, "on_each_pair's_order": {"agree": 96, "disagree": 5, "too_close_to_tell": 4}}, "all methods": {"on_each_member's_sign": {"agree": 15, "disagree": 0}, "on_each_pair's_order": {"agree": 88, "disagree": 11, "too_close_to_tell": 6}}, "HSE06-D3(BJ) against r²SCAN+rVV10": {"on_each_member's_sign": {"agree": 15, "disagree": 0}, "on_each_pair's_order": {"agree": 100, "disagree": 4, "too_close_to_tell": 1}, "mean_difference": -0.224, "mean_absolute_difference_as_percent_of_the_mean_size": 8.1, "mean_absolute_difference_in_changes_between_members_as_percent_of_their_mean_size": 26.3}, "rev-vdW-DF2 against r²SCAN+rVV10": {"on_each_member's_sign": {"agree": 15, "disagree": 0}, "on_each_pair's_order": {"agree": 101, "disagree": 1, "too_close_to_tell": 3}, "mean_difference": 0.175, "mean_absolute_difference_as_percent_of_the_mean_size": 6.1, "mean_absolute_difference_in_changes_between_members_as_percent_of_their_mean_size": 11.4}, "ωB97M-V against r²SCAN+rVV10": {"on_each_member's_sign": {"agree": 15, "disagree": 0}, "on_each_pair's_order": {"agree": 99, "disagree": 0, "too_close_to_tell": 6}, "mean_difference": -0.143, "mean_absolute_difference_as_percent_of_the_mean_size": 5.2, "mean_absolute_difference_in_changes_between_members_as_percent_of_their_mean_size": 15.6}, "RPBE against r²SCAN+rVV10": {"on_each_member's_sign": {"agree": 15, "disagree": 0}, "on_each_pair's_order": {"agree": 95, "disagree": 7, "too_close_to_tell": 3}, "mean_difference": 1.13, "mean_absolute_difference_as_percent_of_the_mean_size": 39.6, "mean_absolute_difference_in_changes_between_members_as_percent_of_their_mean_size": 56.8}}}]}